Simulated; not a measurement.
{"formula": "Ac2IF5", "space_group": "Immm", "property": "effective masses", "method": {"name": "r²SCAN without spin–orbit coupling or phonons, as the bare bands' conductivity masses, averaged over each edge's carriers at 300 K", "program": "The DFT code and BoltzTraP2 26.3.1", "known_error": "In our tests against HSE06 with spin–orbit coupling, r²SCAN's mean masses were 8% off for the electrons of 12 semiconductors and 13% off for the holes of nine, which were mostly too light."}, "notes": ["A carrier's mass is the harmonic mean over directions.", "The distance to the next band is the least at one k-point, among the states within 0.1 eV of the edge.", "Spin–orbit coupling on its heavy atoms can change the masses markedly.", "Values are capped at 50 mₑ. A heavier mass is only rough, and the interpolation's noise can make it far too light.", "The remaining notes are on the crystal's structure and ground state.", "The gap of a halide in r²SCAN is typically 25 to 35% too narrow, by our tests.", "With spin–orbit coupling a gap in r²SCAN is usually too narrow, so it needn't be nearer the real one than the gap without."], "structure": {"cell": {"a": 4.297, "b": 7.404, "c": 10.623}, "sites": [["Ac", "4i", 0, 0, 0.2772], ["I", "2b", 0, 0.5, 0.5], ["F", "2c", 0.5, 0.5, 0], ["F", "8l", 0, 0.3183, 0.1903]], "relaxed_in": "r²SCAN", "starting_structure": "a calculated one from the Alexandria database"}, "values": {"electron_mass_mₑ": 0.39, "electron_masses_by_direction_mₑ": {"along c": 0.34, "along a": 0.4, "along b": 0.46}, "electron_density_of_states_mass_mₑ": 0.39, "effective_density_of_conduction_states_at_300_K_per_cm3": 6.1e+18, "conduction_bottom_at": "Γ", "distance_to_the_next_conduction_band_eV": 0.93, "hole_mass_mₑ": 1.4, "hole_masses_by_direction_mₑ": {"along a": 0.47, "along c": 35, "along b": "over 50"}, "hole_density_of_states_mass_mₑ": 5.0, "effective_density_of_valence_states_at_300_K_per_cm3": 2.8e+20, "valence_top_at": "Γ", "distance_to_the_next_valence_band_eV": 0.17}, "ground_state": {"method": "r²SCAN", "program": "dft", "energy_above_hull_meV_per_atom": 38, "magnetic_order": "none"}, "notes_on_the_results": {"notes": ["Holes, whose edge lies at Γ: 0.47 mₑ along a, 34.7 along c and 67 along b, with a harmonic mean of 1.38. Their density-of-states mass, with all bands and valleys, is 4.95 mₑ. At the edge's own wavevector, the next band lies 0.26 eV lower. Among the states within 0.1 eV of the edge, that vertical distance falls to about 0.17 eV."]}, "run_times": {"this_property": ["r²SCAN single point with band energies (8 atoms, 72 k-points, bands at 60 k-points): 17 s on 4 vCPUs (Intel Xeon).", "r²SCAN single point with band energies, 5 runs (8 atoms, 72 k-points): from 6 s (bands at 320 k-points) to 14 s (bands at 251 k-points) on 16 vCPUs, summing to 52 s.", "BoltzTraP2, band interpolation and Boltzmann transport (8 atoms, 3 bands, 767 irreducible k-points): 25 s on 4 vCPUs (AMD EPYC).", "Together these used 17 vCPU-minutes."]}}